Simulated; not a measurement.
{"material": "amorphous Sn₂₉In₂₈Zn₂₅Ga₁₈ oxide", "nominal_atomic_percent": {"Ga": 7.14, "In": 11.11, "O": 60.32, "Sn": 11.51, "Zn": 9.92}, "how_its_cells_were_made": "The learned potential PET-MAD-S 1.6 cooled 6 melts of about 99 atoms (starting temperature 3500 to 4100 K) at 78 to 90 K/ps, with its pressure corrected to DFT's, to 45% of their starting temperature, and then to 300 K in a few ps. VASP, in r²SCAN+rVV10 without spin, then relaxed each glass's atoms and volume at 0 K. Springs kept the hot anions from pairing. So fast a quench leaves more disorder than a real glass has, and the composition may really crystallise or unmix.", "cells": 6, "density": {"method": "The volume that VASP's r²SCAN+rVV10 gave after the learned potential's quench.", "known_error": "It was 4% from the measured density (root mean square) in 45 oxide glasses and dense films.", "g_per_cm3": 6.29}, "thermal_conductivity": {"method": "Calculated by the harmonic theory of Allen and Feldman, in r²SCAN+rVV10 without spin, by our plane-wave PAW DFT code. That relaxed each cell's atoms again at its volume, to 0.003 eV/Å, and found its force constants by perturbation theory, at 500 eV and Γ. They were interpolated to 4×4×4 wavevectors, with the long-ranged forces of the Born charges. A mode's diffusivity sums its couplings to the others by the heat flux, and we gave that sum's delta function a Gaussian's standard deviation of 1 to 1.1 meV, which is four spacings of the lower half of the modes. The modes have Bose–Einstein statistics, and the structure is frozen at every temperature. Anharmonicity, the long free paths of sound waves, any electrons' heat and a film's interfaces are left out.", "known_error": "It usually reads low, and it failed its check on films. For about 55 bulk oxide glasses at room temperature, it gave a median 0.8 of the measured value, and 0.65 to 1.1 for eight in ten. About a quarter of those were measured as diffusivities, which we multiplied by our own heat capacities. For 19 oxide and nitride films the median was 0.8 too, but that range was 0.5 to 1.6, and it predicted the changes between one laboratory's films no better than assuming none. In–Zn and In–Ga–Zn oxides read 0.45 to 0.75, and no oxide of Hf or Zr could be checked. Other temperatures are nearly unchecked, and the cold values can be much lower still, as Si₃N₄'s was at 100 K.", "numerical_tests": "In tests on three to fourteen oxide cells each, other k-points, a higher cutoff or HSE06 moved the value at 300 K by under 2%. Twice the atoms moved Al₂O₃'s by 2%, and SiO₂'s by −1 ± 8%. VASP's force constants, with our own sum, agreed within 3% in two cells.", "cautions": ["Some of these results are doubtful; see the notes after them."], "at_300_k_w_per_m_k": 0.798, "its_standard_error_over_the_cells": 0.01, "by_cell_at_300_k_w_per_m_k": {"1": 0.754, "2": 0.817, "3": 0.804, "4": 0.831, "5": 0.822, "6": 0.761}, "thermal_diffusivity_at_300_k_mm2_per_s": 0.312, "by_temperature_w_per_m_k": {"100 K": 0.443, "150 K": 0.585, "200 K": 0.683, "250 K": 0.751, "300 K": 0.798, "400 K": 0.855, "500 K": 0.886, "600 K": 0.905}, "notes_on_the_results": {"cautions": ["In cell 2, the Bragg reflections are near or over our limit for a glass, so there may be some crystalline order."]}}, "minimum_thermal_conductivity": {"method": "Cahill and Pohl's formula, for comparison, with the speeds of sound from Voigt's averages of VASP's r²SCAN+rVV10 elastic constants. For those a learned potential proposed how the ions follow a strain.", "known_error": "For about 75 oxides and nitrides, the value at 300 K was a median 1.0 times the measured one, and 0.7 to 1.6 for eight in ten. Such cells' Young's moduli average about a fifth under the measured ones, so the speeds are probably a tenth low.", "longitudinal_and_transverse_speeds_km_per_s": [5.15, 2.63], "at_300_k_w_per_m_k": 0.95, "at_high_temperature_w_per_m_k": 1.1}, "thermodynamics": {"method": "Our harmonic sums over the same r²SCAN+rVV10 modes of our DFT code, at constant volume.", "known_error": "They weren't checked against measurements. They leave out anharmonicity, expansion, the glass transition and the configurational entropy.", "heat_capacity_j_per_g_k": {"100 K": 0.179, "150 K": 0.262, "200 K": 0.325, "250 K": 0.372, "300 K": 0.406, "400 K": 0.449, "500 K": 0.473, "600 K": 0.488}, "vibrational_entropy_at_300_k_j_per_k_and_mole_of_atoms": 21.2, "zero_point_energy_mev_per_atom": 64.3}, "vibrations": {"method": "Our sums over the same harmonic r²SCAN+rVV10 modes and Allen–Feldman diffusivities of our DFT code, with the cells pooled. A participation ratio is 1 where all atoms share a mode's energy equally.", "known_error": "They weren't checked against measurements. In four cells of various glasses, VASP's wavenumbers agreed within about 5 cm⁻¹ (root mean square). So small a cell describes the lowest band poorly, and overstates a localised mode's participation ratio.", "columns": ["per cent of the modes", "their mean diffusivity in mm²/s", "per cent of the conductivity at 300 K", "their mean participation ratio at Γ", "per cent of the infrared intensity at Γ, by the Born charges of every cell"], "by_wavenumber_per_cm": {"0 to 50": [1.7, 0.839, 5.9, 0.14, 0.2], "50 to 100": [8.7, 0.467, 16.5, 0.28, 1.2], "100 to 150": [11.6, 0.406, 18.9, 0.33, 2.2], "150 to 200": [9.8, 0.37, 14.2, 0.37, 4.2], "200 to 250": [8.9, 0.301, 10.0, 0.39, 5.0], "250 to 300": [7.8, 0.23, 6.5, 0.38, 8.1], "300 to 350": [6.5, 0.201, 4.4, 0.33, 10.3], "350 to 400": [5.8, 0.222, 4.1, 0.26, 12.1], "400 to 450": [5.9, 0.25, 4.4, 0.26, 13.4], "450 to 500": [6.4, 0.252, 4.4, 0.26, 13.3], "500 to 550": [6.2, 0.243, 3.8, 0.25, 10.4], "550 to 600": [5.8, 0.227, 3.0, 0.23, 6.7], "600 to 650": [5.3, 0.187, 2.0, 0.2, 5.3], "650 to 700": [4.5, 0.151, 1.3, 0.15, 3.8], "700 to 750": [3.4, 0.084, 0.5, 0.08, 2.5], "750 to 800": [1.5, 0.029, 0.1, 0.04, 1.2], "800 to 850": [0.2, 0.012, 0.0, 0.02, 0.1]}}, "dielectric_response": {"method": "Perturbation theory in r²SCAN+rVV10 by our DFT code, on a shifted 2×2×2 mesh, with the ions' part from the harmonic modes at Γ. One soft mode can dominate that part in a cell, so these are medians over every cell.", "known_error": "These weren't themselves checked against measurements. In 356 oxide cells both constants were a median 2% above those of a method in VASP, whose static constant erred by about 25% against measured oxides. That one was 1.6 to 1.8 times too high for five of nine films with much La or Zr, and only 0.4 to 0.6 of the four highest measured constants, those of Nb₂O₅, SrTa₂O₆, LaLuO₃ and a bismuth borate.", "electronic_dielectric_constant": 4.21, "static_dielectric_constant": 15.0, "mean_born_charges_e": {"Ga": 2.99, "In": 3.26, "O": -2.08, "Sn": 4.03, "Zn": 2.18}}, "run_times": ["r²SCAN+rVV10 relaxation, perturbation theory with a field and Allen–Feldman sums in our DFT code, 6 runs (96 to 101 atoms): 552 to 829 s each on 16 vCPUs (AMD EPYC)."]}